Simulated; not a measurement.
{"formula": "C14H10Ag2N2O9", "space_group": "C2/c", "property": "relaxed structure and formation energy", "method": {"name": "r²SCAN+rVV10", "program": "dft", "known_error": "On molecular and organic crystals with hydrogen in our tests, none with a Hubbard U, it put 14 formation energies 0.1 eV per atom below their measured enthalpies, and made volumes 5% too small, on average. Its competing phases and elements may have used any of our builds. Put on one zero, their energies agreed within 0.13 meV per atom in nine of ten, but about one magnetic run in fifty ended in another state."}, "notes": ["DFT took every step of the relaxation. No distortion of lower symmetry was looked for, except any that an order of spins or orbitals brings, so the crystal may be unstable against one.", "The hull is built from a list of measured and predicted phases of these elements, in the same method. Most of those were relaxed by a learned potential and then loosely by DFT, which in a few left the potential's cell as it was.", "In our tests the cohesive energies of 22 transition metals missed by 0.4 eV per atom on average, and a compound carries its elements' errors in proportion.", "The formation energy leaves out zero-point energy, which matters with so much hydrogen.", "An organic compound can lie far above the hull and still keep, since its bonds change only over high barriers.", "The groups are judged by their atoms' distances, and leave out bonds to metals.", "A label such as Ag1 counts that element's sites, in the structure's order.", "The formation energy is relative to fcc Ag, graphite, O₂ molecules, N₂ molecules and H₂ molecules.", "Our list of phases has no other structure of this formula, so none was compared.", "r²SCAN+rVV10 puts Cu's and Ag's filled d levels too high, so such a compound's gap is typically 0.6 to 1.1 eV too narrow, and can close."], "caution": "Some of these results are doubtful; see the notes after them.", "structure": {"cell": {"a": 19.416, "b": 6.661, "c": 11.864, "beta": 104.99}, "sites": [["Ag", "4a", 0, 0, 0], ["Ag", "4e", 0, 0.1268, 0.25], ["C", "8f", 0.0724, 0.3867, 0.4892], ["C", "8f", 0.1098, 0.4248, 0.0398], ["C", "8f", 0.1131, 0.3694, 0.1546], ["C", "8f", 0.1425, 0.1864, 0.1978], ["C", "8f", 0.1394, 0.3007, 0.97], ["C", "8f", 0.1696, 0.0633, 0.125], ["C", "8f", 0.17, 0.1186, 0.0124], ["O", "4e", 0, 0.792, 0.25], ["O", "8f", 0.0494, 0.2759, 0.5594], ["O", "8f", 0.0649, 0.3518, 0.3833], ["O", "8f", 0.1969, 0.1809, 0.7673], ["O", "8f", 0.2236, 0.2375, 0.604], ["N", "8f", 0.199, 0.1318, 0.6686], ["H", "8f", -0.0152, 0.2891, 0.8071], ["H", "8f", 0.0926, 0.4676, 0.2107], ["H", "8f", 0.1463, 0.1424, 0.2869], ["H", "8f", 0.1381, 0.3468, 0.8823], ["H", "8f", 0.194, 0.0214, 0.9601]], "relaxed_in": "r²SCAN+rVV10", "before_relaxation": {"source": "a measured one from the Crystallography Open Database", "space_group": "C2/c", "cell": {"a": 21.164, "b": 6.451, "c": 12.219, "beta": 104.65}, "sites": [["Ag", "4a", 0, 0, 0], ["Ag", "4e", 0, 0.1196, 0.25], ["C", "8f", 0.0719, 0.3896, 0.4751], ["C", "8f", 0.1095, 0.422, 0.0261], ["C", "8f", 0.11, 0.3599, 0.1353], ["C", "8f", 0.141, 0.1803, 0.1801], ["C", "8f", 0.1432, 0.304, 0.9639], ["C", "8f", 0.1728, 0.0644, 0.115], ["C", "8f", 0.1751, 0.126, 0.009], ["O", "4e", 0, 0.7897, 0.25], ["O", "8f", 0.0532, 0.2749, 0.5445], ["O", "8f", 0.0614, 0.3607, 0.3717], ["O", "8f", 0.1967, 0.1913, 0.7517], ["O", "8f", 0.2382, 0.2179, 0.6117], ["N", "8f", 0.2051, 0.1294, 0.6631], ["H", "8f", 0.015, 0.276, 0.818], ["H", "8f", 0.088, 0.454, 0.179], ["H", "8f", 0.141, 0.138, 0.252], ["H", "8f", 0.143, 0.358, 0.897], ["H", "8f", 0.197, 0.051, 0.976]]}}, "values": {"formation_energy_eV_per_atom": -0.298, "energy_above_hull_meV_per_atom": 392, "cohesive_energy_eV_per_atom": 4.97, "band_gap_eV": 2.17, "gap_is_direct": true, "least_direct_gap_eV": 2.17, "density_g_per_cm3": 2.54, "volume_Å3_per_atom": 10.01, "magnetic_order": "none", "covalent_groups_of_non_metals_per_formula_unit": {"C7H4NO4": 2, "H2O": 1}, "dimensions_of_bonding": 1, "is_polar": false, "nearest_neighbours_Å": {"O–H": 0.97, "C–H": 1.08, "O–N": 1.23, "C–O": 1.25, "C–C": 1.39, "Ag–O": 2.11}, "neighbours": {"Ag1": "2 O at 2.11 Å (180° apart) and 2 Ag at 3.08 Å [2 more O at 3.15 Å]", "Ag2": "3 O (1 at 2.23 and 2 at 2.30 Å) and 2 Ag at 3.08 Å [distorted AgO₃ trigonal plane]", "C1": "2 O at 1.25 and 1.28 Å (125° apart) and 1 C at 1.50 Å", "C2": "3 C (1 at 1.39, 1 at 1.40 and 1 at 1.50 Å)", "C3, C4, C5 and C7": "1 H at 1.08 Å and 2 C at 1.39 to 1.40 Å (C–C–C 118 to 120°)", "C6": "2 C at 1.39 Å and 1 N at 1.46 Å", "O1": "2 H at 0.97 Å (112° apart) and 1 Ag at 2.23 Å", "O2 and O3": "1 C at 1.25 to 1.28 Å and 1 Ag at 2.11 to 2.30 Å (C–O–Ag 119 to 136°)", "O4 and O5": "1 N at 1.23 Å", "N": "2 O at 1.23 Å (124° apart) and 1 C at 1.46 Å", "H1": "1 O at 0.97 Å, facing 1 O at 1.87 Å (O–H···O 143°)", "H2, H3, H4 and H5": "1 C at 1.08 Å"}, "lowest_mixture_of_other_formulas": [{"formula": "NH4HCO3", "space_group": "Pccn", "share_of_atoms": 0.54, "formation_energy_eV_per_atom": -0.965, "structure_is_from": "the Materials Project"}, {"formula": "C", "share_of_atoms": 0.284}, {"formula": "CO2", "space_group": "Pa-3", "share_of_atoms": 0.122, "formation_energy_eV_per_atom": -1.384, "structure_is_from": "the Materials Project"}, {"formula": "Ag", "share_of_atoms": 0.054}], "energy_above_that_mixture_meV_per_atom": 392}, "measured": ["The calculation began from the structure of COD 8100343 (Zhu et al., Zeitschrift für Kristallographie - New Crystal Structures 218, 251, 2003)."], "notes_on_the_results": {"notes": ["Its volume ends 8% smaller and its cell's a ends 8% shorter than in the measured structure from which it began. The calculation leaves out thermal and zero-point expansion.", "The strongest bonds, judged by their lengths, form chains, and the shortest contact between those is O–H at 2.28 Å. Between atoms other than H it is O–O at 2.91 Å.", "Started from a learned potential's guess instead, DFT ends with 66 of the 74 atoms over 0.15 Å from the places that are given, by up to 0.92 Å for H, in a cell that is strained by up to 9%. That is 190 meV higher for all 74 atoms together, though on another k-mesh.", "No moments survive from a start with parallel spins.", "The band gap is direct, at the zone-boundary point k = (1, 0, 0). The valence bands are as high at the zone-boundary point k = (0.5, 0.5, −0.5), to within 0.01 eV. Here k is in the reciprocal axes of the conventional cell."]}, "run_times": {"relaxation_and_ground_state": ["The learned potential PET-MAD, first guess at the structure, which DFT may not use (74 atoms): 37 s on 4 vCPUs (AMD EPYC).", "r²SCAN+rVV10 single point, 2 runs (74 atoms, spin-polarised): 19 s (15 k-points) and 19 s (16 k-points) on 16 vCPUs (AMD EPYC).", "r²SCAN+rVV10 relaxation, 7 runs (74 atoms): from 12 s (9 k-points, 3 steps) to 40 s (15 k-points, 13 steps) on 16 vCPUs (AMD EPYC), summing to 2.8 min.", "r²SCAN+rVV10 single point with band energies, 2 runs (74 atoms, 16 k-points): 19 s (bands at 52 k-points) and 22 s (bands at 22 k-points) on 16 vCPUs (AMD EPYC).", "Together these used 68 vCPU-minutes."]}}